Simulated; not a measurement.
{"formula": "RbLiZrSe3", "space_group": "P2_1/m", "property": "refractive index and optical absorption", "method": {"name": "r²SCAN+rVV10 by independent particles, moved to HSE06's gap, without excitons, local fields, phonons or spin–orbit coupling", "program": "dft", "known_error": "In our tests on 54 crystals with direct gaps over 1.2 eV, it missed the refractive index measured below the gap by 3% on average, while Abbe numbers were about a quarter too high, and absorption near the edge was often only half the measured."}, "notes": ["The onsets share the error of HSE06's gap. In our tests on 150 semiconductors to which it gave 1 to 4 eV, HSE06 missed the measured gap by 0.3 eV on average, and was up to about 1 eV too narrow in ionic ones.", "The remaining notes are on the crystal's structure and ground state.", "The gap in r²SCAN+rVV10 is typically 20 to 30% too narrow, by our tests."], "caution": "Some of these results are doubtful; see the notes after them.", "values": {"refractive_index_at_long_wavelengths": 2.48, "electronic_permittivity": 6.18, "refractive_index_at_589_nm": 3.01, "refractive_index_at_589_nm_by_polarisation": {"at 21° from a": 2.59, "at 41° from c": 2.88, "along b": 3.55}, "birefringence_at_long_wavelengths": 0.301, "birefringence_at_589_nm": 0.959, "abbe_number": null, "onset_of_direct_absorption_at_1_per_μm_eV": 2.01, "onset_above_band_gap_eV": 0.23, "onset_of_direct_absorption_at_10_per_μm_eV": 2.9, "direct_absorption_at_589_nm_per_μm": 3.6, "efficiency_of_an_ideal_solar_cell_0.5_μm_thick_by_direct_absorption_percent": 21.0}, "structure": {"cell": {"a": 8.956, "b": 3.985, "c": 9.611, "beta": 110}, "sites": [["Rb", "2e", 0.2208, 0.25, 0.2606], ["Li", "2e", 0.0763, 0.25, 0.6016], ["Zr", "2e", 0.6803, 0.25, 0.1553], ["Se", "2e", 0.1278, 0.25, 0.8735], ["Se", "2e", 0.5322, 0.25, 0.8505], ["Se", "2e", 0.7806, 0.25, 0.4433]], "relaxed_in": "r²SCAN+rVV10", "starting_structure": "a calculated one from the Alexandria database"}, "ground_state": {"method": "r²SCAN+rVV10", "program": "dft", "energy_above_hull_meV_per_atom": 0, "magnetic_order": "none"}, "notes_on_the_results": {"notes": ["Every transition is moved up by 0.43 eV, which makes the least direct gap 1.78 eV, as in HSE06. That is also its band gap.", "The transition across r²SCAN+rVV10's least direct gap, at Γ, is forbidden or nearly so: its Kane energy 2|p|²/m is under 0.01 eV. The first transition at that point whose mean Kane energy is 1 eV or more lies 0.24 eV higher.", "Some polarisation reaches 1 per μm at 1.91 eV, and at 2.13 eV all of them do, a spread of 0.22 eV. The first polarisation lies along b and the last at 28° from a, 90° apart.", "Up to 9 eV, the mean ε₂, smoothed by 0.1 eV, has peaks of 2.0 at 2.3 eV, 7.8 at 3.3 eV, 7.2 at 5.3 eV and 5.2 at 7.9 eV.", "Light of 589 nm lies above the direct gap, so the index there is the real part of a complex one, which we haven't tested and which can change fast with the wavelength. The mean index rises by 0.0795 from 656 to 486 nm, for an Abbe number of 25.3, which doesn't count, since the crystal absorbs at or near those wavelengths.", "The mean indices, the absorption, its onsets and the efficiency are from n and k averaged over the three principal polarisations, whose permittivities are the eigenvalues of the complex tensor. The electronic permittivity is the mean of those eigenvalues in the static limit, and so needn't be the mean index squared. At 589 nm the three polarisations have indices of 2.59, 2.88 and 3.55, and coefficients 4πk/λ of 0.61, 0.85 and 9.5 per μm. The onsets that are given for single polarisations are for linear ones, which needn't be these. Where the polarisations differ much, a real film or powder can be far from their mean, depending on its grains' size and orientation.", "Sunlight (AM1.5G) offers 20.3 mA/cm² above the band gap of 1.78 eV, of which a film 500 nm thick on a mirror, with no reflection at its front, absorbs 15.6. With only the radiative loss of a perfect absorber with that gap, a film's efficiency would be 21.0%.", "Spin–orbit coupling, which is left out, narrows the least direct gap by 0.14 eV, and may move the onsets by as much."]}, "run_times": {"this_property": ["HSE06 single point with band energies (12 atoms, 48 k-points, bands at 2 k-points): 15 s on 16 vCPUs (AMD EPYC).", "r²SCAN+rVV10 single point with independent-particle optics (12 atoms, 60 k-points, 30-point k-mesh for the optics, 141 bands, k·p interpolation between the k-points): 1.8 min on 4 vCPUs (Intel Xeon).", "r²SCAN+rVV10 single point with independent-particle optics (12 atoms, 60 k-points, 1 k-point for the optics, 29 empty bands): 52 s on 4 vCPUs (Intel Xeon).", "Together these used 15 vCPU-minutes."]}}